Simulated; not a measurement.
{"formula": "HgZnS2", "space_group": "Cm", "property": "surface energy and band edges", "of": {"face": "(3 0 -1)", "terminations": ["Hg2Zn2S3, with S at 0.16 Å beneath it as cut", "S, with Hg2Zn2S3 at 0.16 Å beneath it as cut"]}, "method": {"name": "r²SCAN on a slab, with HSE06 for the band edges that are marked so", "program": "dft", "known_error": "In our tests on ten faces, ionisation energies were on average 0.4 eV off in HSE06 and 0.8 in r²SCAN, and up to 1.1 and 1.7 too low (MgO), and seven faces' affinities 0.3 and 0.4 eV off on average, and up to 0.9 and 1.2; the surface energy is untested."}, "notes": ["The cut breaks 4.4 Hg–S (2.55 to 2.57 Å) and 4.4 Zn–S (2.32 to 2.35 Å) bonds per nm², for the two new faces together.", "The slab's two sides differ, so its energy and stress are their means, and any pair of numbers is in the order of the terminations.", "The slab is bare and stoichiometric. A learned potential (PET-OMat) chose its cut and starting positions, from which r²SCAN relaxed it, with its middle held. A reconstruction may have been missed.", "The values leave out spin–orbit coupling."], "caution": "The crystal's structure or ground state is in some doubt; see the notes after the results.", "values": {"mean_surface_energy_J_per_m2": 0.39, "ionisation_energy_eV": [6.04, 5.96], "electron_affinity_eV": [5.14, 5.06], "ionisation_energy_hse06_eV": [6.41, 6.33], "electron_affinity_hse06_eV": [4.89, 4.81], "mean_tensile_surface_stress_averaged_over_directions_N_per_m": 0.2, "outer_atoms_move_out_from_slab_middle_A": [{"S": {"least": 0.12, "greatest": 0.22}, "Zn": -0.48, "Hg": -0.47}, {"S": 0.11}]}, "structure": {"cell": {"a": 13.21, "b": 3.96, "c": 6.98, "beta": 99.4}, "sites": [["Hg", "2a", 0, 0, 0], ["Hg", "2a", 0.2428, 0, 0.7271], ["Zn", "2a", 0.4916, 0, 0.4785], ["Zn", "2a", 0.7483, 0, 0.2392], ["S", "2a", 0.1968, 0, 0.0686], ["S", "2a", 0.4386, 0, 0.7799], ["S", "2a", 0.6703, 0, 0.5165], ["S", "2a", 0.9279, 0, 0.317]], "relaxed_in": "r²SCAN", "starting_structure": "a calculated one from the Alexandria database", "slab": {"atoms": 72, "thickness_A": 17.9, "surface_cell": {"a": 3.96, "b": 22.86, "gamma": 90.0}}}, "ground_state": {"method": "r²SCAN", "program": "dft", "energy_above_hull_meV_per_atom": 29, "magnetic_order": "none"}, "notes_on_the_results": {"notes": ["The remaining notes are on the crystal's structure and ground state.", "Without spin–orbit coupling, a narrow gap in r²SCAN of a compound of Sb, Te, Hg or Tl can be too wide as well as too narrow."]}, "run_times": {"this_property": ["The learned potential PET-OMat, first guess at the structure, which DFT may not use (8 atoms): 7 s on 4 vCPUs (AMD EPYC).", "The learned potential PET-OMat, screening and relaxations of candidate slabs, 5 runs (at most 128 atoms): from 69 s (1 face) to 4.7 min (15 faces) on 16 vCPUs (AMD EPYC), summing to 10 min.", "r²SCAN relaxation in a fixed cell, 4 runs (cell with vacuum): from 32 s (48 atoms, 6 k-points, 4 steps) to 69 s (72 atoms, 8 k-points, 5 steps) on 16 vCPUs (AMD EPYC), summing to 3.4 min.", "r²SCAN single point, 23 runs: from 10 s (8 atoms, 255 k-points) to 2.2 min (48 atoms, 56 k-points, cell with vacuum) on 16 vCPUs (AMD EPYC), summing to 20 min.", "r²SCAN single point, 2 runs (8 atoms): 19 s (320 k-points) and 24 s (224 k-points) on 4 vCPUs (AMD EPYC).", "r²SCAN single point with band energies, 2 runs (72 atoms, cell with vacuum): 2.9 min (15 k-points, bands at 17 k-points) and 3.4 min (16 k-points, bands at 15 k-points) on 16 vCPUs (AMD EPYC).", "r²SCAN single point with band energies, 2 runs (8 atoms, bands at 1 k-point): 10 s (80 k-points) and 10 s (135 k-points) on 4 vCPUs (AMD EPYC).", "HSE06 single point (8 atoms, 80 k-points): 17 s on 16 vCPUs (AMD EPYC).", "HSE06 single point, 2 runs (48 atoms, cell with vacuum): 2.2 min (5 k-points) and 2.8 min (6 k-points) on 16 vCPUs (AMD EPYC).", "Together these used 12 vCPU-hours.", "These runs were for 7 cuts of its faces together."]}}